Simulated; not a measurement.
{"formula": "Y3Mg3PtCuZn", "space_group": "P-6", "property": "orbital make-up of the electronic states", "method": {"name": "r²SCAN, with Löwdin's projections of the states", "program": "our DFT code", "known_error": "In our tests on 61 crystals, our DFT code and VASP agreed within 0.05 eV on a centre and 1 point on a share nine times in ten, but another choice of orbitals often changes a share by 10 to 60% of itself, and typically moves a centre by 0.1 eV, or by 0.3 for an early metal's d and 0.7 for a metal's p."}, "notes": ["Our DFT code projects the states on free atoms' orbitals, made orthogonal by Löwdin's method, and our own script averages over energy, so counts and shares are approximate.", "A shell's centre is the mean energy of the middle 80% of its filled states, over all its element's atoms, and its marks are the means around their 10% and 90% points. Its count includes its share of the bonds, so a formally empty shell has one too.", "In our tests against measurement (in arXiv:1505.05245 and arXiv:2007.11150), r²SCAN put the d states of Zn and Cd 1.6 to 3.2 eV too high.", "Energies are from the Fermi level, and states are counted down to −12 eV, or −17 for Y 4d and Zn 3d. A shell may have gaps between its marks, so its centre is a mean and needn't be a level. Weight in a distant band can pull a mark far out, and the centre too.", "Densities of states are of both spins, and are converged to about 5%, except beside narrow peaks and in dips. Those at the Fermi level are averaged over about 0.1 eV, so beside a steep edge they take in its tail.", "The d shell of Y is wide enough to take in part of the neighbours' states, so its weight in the filled states and at the Fermi level can be too high.", "These states are calculated without spin–orbit coupling, which would split Pt 5d."], "caution": "Some of these results are doubtful; see the notes after them.", "structure": {"cell": {"a": 7.586, "c": 3.936}, "sites": [["Y", "3j", 0.3176, 0.0715, 0], ["Mg", "3k", 0.0901, 0.6635, 0.5], ["Pt", "1b", 0, 0, 0.5], ["Cu", "1c", "1/3", "2/3", 0], ["Zn", "1f", "2/3", "1/3", 0.5]], "relaxed_in": "r²SCAN", "starting_structure": "a calculated one from the Open Quantum Materials Database"}, "values": {"filled_shells": {"Y 4d": {"electrons_per_atom": 2.4, "centre_eV": -1.82, "lower_mark_eV": -4.3, "upper_mark_eV": -0.2}, "Pt 5d": {"electrons_per_atom": 9.1, "centre_eV": -3.61, "lower_mark_eV": -4.1, "upper_mark_eV": -2.8}, "Cu 3d": {"electrons_per_atom": 9.8, "centre_eV": -3.12, "lower_mark_eV": -3.4, "upper_mark_eV": -2.8}, "Zn 3d": {"electrons_per_atom": 9.9, "centre_eV": -7.19, "lower_mark_eV": -7.2, "upper_mark_eV": -7.2}}, "states_at_the_fermi_level_per_eV_per_atom": 0.78, "mean_states_per_eV_per_atom_in_ranges_from_the_fermi_level": {"−1.5 to 0 eV": 0.54, "−0.3 to 0 eV": 0.87, "0 to 0.3 eV": 0.72, "0 to 1.5 eV": 0.58}, "shares_at_the_fermi_level_percent": {"Y 4d": 57, "Pt 5d": 2, "Cu 3d": 1, "the rest": 40}, "states_at_the_fermi_level_per_eV_per_atom_of_its_element": {"Y 4d": 1.34, "Pt 5d": 0.13, "Cu 3d": 0.075, "Zn 3d": 0.013}}, "ground_state": {"method": "r²SCAN", "program": "our DFT code", "energy_above_hull_meV_per_atom": 0, "magnetic_order": "none"}, "notes_on_the_results": {"notes": ["Within 1.5 eV of the Fermi level the density of states, per eV and atom and averaged over about 0.1 eV, is highest (0.92) at −0.20 eV. It stays above half of that from −0.58 to +0.53 eV. Within 1.5 eV of the Fermi level it is lowest (0.28) at −1.35 eV.", "The rest of the states lies in shells that aren't named, such as most elements' outer s, or in no orbital, as between the atoms. At the Fermi level it is so large that the named shells are a poor description. Most metals' empty p shells aren't projected on, so their neighbours' counts and shares take in part of that weight."]}, "run_times": {"this_property": ["Our DFT code, r²SCAN single point with density of states (9 atoms, 324 k-points, 1,700-point k-mesh for the density of states): 31 s on 16 vCPUs (AMD EPYC)."]}}